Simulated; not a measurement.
{"formula": "NaBaVF6", "space_group": "P312", "property": "band gap and magnetic moments under pressure", "method": {"name": "r²SCAN+U (U = 1 eV on V), from cells of slightly less and more volume with the shape and atoms relaxed, at 0 K", "program": "dft", "known_error": "In our tests of r²SCAN on nine mostly stiff crystals without moments, the gap's dE/d ln V was on average 1.0 eV from the measured one and its dE/dP 7 meV per GPa, though a soft crystal's error per GPa can be many times that, and those tests say nothing of a magnet's slopes."}, "notes": ["The remaining notes are on the crystal's structure and ground state.", "In our tests on five chlorides and bromides, the gap in r²SCAN with a U was up to 1.5 eV too narrow. We have tested no fluoride, whose gap may be several eV too narrow.", "r²SCAN+U can choose the wrong magnetic order, or give one to a crystal that really has none."], "caution": "Some of these results are doubtful; see the notes after them.", "structure": {"cell": {"a": 5.607, "c": 5.421}, "sites": [["Na", "1a", 0, 0, 0], ["Ba", "1d", "1/3", "2/3", 0.5], ["V", "1e", "2/3", "1/3", 0], ["F", "6l", 0.3754, 0.0535, 0.7952]], "relaxed_in": "r²SCAN+U (U = 1 eV on V)", "starting_structure": "a calculated one from the Alexandria database"}, "values": {"gap_slope_with_pressure_meV_per_GPa": -8.0, "gap_slope_with_log_volume_eV": 0.41, "least_direct_gap_slope_with_log_volume_eV": 0.43, "log_moment_slope_with_log_volume": 0.02, "hydrostatic_bulk_modulus_GPa": 51.7}, "ground_state": {"method": "r²SCAN+U", "program": "dft", "energy_above_hull_meV_per_atom": 26, "band_gap_eV": 1.89, "magnetic_order": "ferromagnetic", "kind_of_order_is_decided_in_this_method": false}, "notes_on_the_results": {"notes": ["With 2% less and more volume (steps of 0.02 in ln V), and the shape and atoms relaxed, in the same magnetic order, the pressure changes by +1.08 and −0.98 GPa, which is a bulk modulus of 51.7 GPa. Each 1% of volume changes a by 0.30% and c by 0.40%.", "The r²SCAN+U gap changes by −9 meV when squeezed and by +8 meV when stretched, so dE/d ln V is 0.41 eV and dE/dP is −8.0 meV per GPa.", "The least direct gap changes by −9 meV when squeezed and by +8 meV when stretched, so its dE/d ln V is 0.43 eV and its dE/dP is −8.4 meV per GPa.", "The integral of the spin density's size, which is 0.23 μB per atom, changes by −0.04% when squeezed and by +0.04% when stretched, so d ln m/d ln V is 0.02. The net moment doesn't change.", "A slope of under 1 eV in the volume is within the method's error, so even its sign is unsure.", "The remaining notes are on the crystal's structure and ground state.", "The crystal lies 26 meV per atom above another structure of this formula, one from the Materials Project in space group Pna2_1.", "The magnetic order is undecided, since the lowest states are too close to rank with confidence."]}, "run_times": {"this_property": ["r²SCAN+U relaxation in a fixed cell, 5 runs (9 atoms, 7×7×7 k-mesh, spin-polarised): from 16 s (2 steps) to 30 s (4 steps) on 16 vCPUs (Intel Xeon), summing to 1.8 min.", "r²SCAN+U single point with band energies, 3 runs (9 atoms, 7×7×7 k-mesh, bands at 40 k-points, spin-polarised): 16 to 20 s each on 16 vCPUs (Intel Xeon), summing to 56 s.", "Together these used 44 vCPU-minutes."]}}